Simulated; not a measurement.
{"formula": "Co2FeGa", "space_group": "Fm-3m", "property": "phonon-limited electrical resistivity", "method": {"name": "Harmonic phonons and their coupling to each spin's electrons by linear response in PBEsol, without spin–orbit coupling, and then the Boltzmann equation with the spins held in the ground state's order, whose result our own script scales to the converged plasma energies", "program": "dft", "known_error": "It leaves out magnons and disorder of the spins, and in our tests it gave 0.24 to 0.79 times the measured resistivities of seven magnets that are ordered at 300 K, and Fe's current a polarisation of 21%, against 77% measured in a film (arXiv:2412.20531)."}, "notes": ["The mesh of phonons stands for a supercell 12 Å wide.", "The current is shared between the spins by Ziman's formula, as if only phonons scattered, and no collision flipped a spin.", "Magnons and disorder of the spins are left out. They add to the resistivity and mix the two spins' currents, the more so the nearer the ordering temperature is, which isn't calculated here.", "A magnet's phonons are interpolated plainly, with no correction from the mesh for the Fermi surface, which can put λ a fifth or more off.", "These numbers are for spins that are held in order, which can itself make directions differ. If the real crystal orders only below 300 K, or not at all, then at 300 K its current isn't polarised, and any disordered moments may scatter more than the phonons do.", "It's in PBEsol since the DFT code's linear response in r²SCAN doesn't take magnets.", "The remaining notes are on the crystal's structure and ground state.", "r²SCAN can give a metal moments that are too large, or that the real one lacks, and can choose the wrong order."], "caution": "Some of these results are doubtful; see the notes after them.", "structure": {"cell": {"a": 5.671}, "sites": [["Co", "8c", 0.25, 0.25, 0.25], ["Fe", "4a", 0, 0, 0], ["Ga", "4b", 0.5, 0.5, 0.5]], "relaxed_in": "r²SCAN", "starting_structure": "a measured one from the Crystallography Open Database"}, "values": {"resistivity_300K_microohm_cm": 6.1, "current_weighted_mean_free_path_300K_nm": 22, "currents_spin_polarisation_towards_the_majority_percent": 89, "carriers_by_spin": {"majority": {"plasma_energy_eV": 5.3, "states_at_fermi_level_per_eV_per_atom": 0.21, "electron_phonon_coupling_lambda": 0.16, "transport_electron_phonon_coupling": 0.17}, "minority": {"plasma_energy_eV": 0.6, "states_at_fermi_level_per_eV_per_atom": 0.053, "electron_phonon_coupling_lambda": 0.039, "transport_electron_phonon_coupling": 0.039}}}, "measured": ["The measured Curie temperature is 1093 K (quoted by Gonçalves et al., arXiv:1612.07071, 2016).", "Measured: resistivity 20 μΩ cm (polycrystal, 295 K, DC four-terminal)."], "ground_state": {"method": "r²SCAN", "program": "dft", "energy_above_hull_meV_per_atom": 0, "magnetic_order": "ferromagnetic"}, "notes_on_the_results": {"notes": ["The values aren't for the structure given, but for the one to which it relaxes again in PBEsol, where its volume is 1.8% smaller. The moments within its atoms' spheres are 9% smaller than the ground state's, and its net moment is 4.99 μB per formula unit, against the ground state's 5.16.", "Any mean free path isn't scaled to the converged plasma energies, and its convergence wasn't checked. With an eighth of the points on the mesh for the Fermi surface, the resistivity differs by 1%. For any spin that carries much of the current, the full mesh's density of states is within 3% of the converged one. The phonons' own mesh wasn't refined. The phonons were calculated directly at none of the wavevectors that would double the primitive cell, so an instability there could be missed."]}, "run_times": {"this_property": ["PBEsol single point (4 atoms, 6×6×6 k-mesh, spin-polarised): 6 s on 4 vCPUs (AMD EPYC).", "PBEsol relaxation, 2 runs (4 atoms, spin-polarised, 5 steps): 7 s (9×9×9 k-mesh) and 14 s (17×17×17 k-mesh) on 4 vCPUs (AMD EPYC).", "PBEsol DFPT electron–phonon coupling with its ground state and Boltzmann resistivity (4 atoms, 9×9×9 k-mesh, 3×3×3 q-mesh, 24×24×24 fine k- and q-mesh, spin-polarised): 5.3 min on 16 vCPUs (AMD EPYC).", "Together these used 86 vCPU-minutes."]}}